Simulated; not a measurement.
{"formula": "MnAu4", "space_group": "I4/m", "property": "Raman spectrum", "method": {"name": "harmonic modes at Γ, from force constants by displacements in r²SCAN", "program": "The DFT code, with our own scripts for the modes and their symmetries", "known_error": "In our tests on 8 metals, half of 23 measured Raman lines were met within 2.1%, but three were 13 to 15% off."}, "notes": ["The lines' areas aren't calculated.", "Scattering by magnons is left out.", "The k-points can move a metal's low modes far: in our tests a denser mesh raised one by half in one metal, and made a large imaginary one real in another.", "The values leave out spin–orbit coupling.", "The remaining notes are on the crystal's structure and ground state.", "r²SCAN can give a metal moments that are too large, or that the real one lacks, and can choose the wrong order."], "caution": "Some of these results are doubtful; see the notes after them.", "structure": {"cell": {"a": 6.517, "c": 4.015}, "sites": [["Mn", "2a", 0, 0, 0], ["Au", "8h", 0.2044, 0.3982, 0]], "relaxed_in": "r²SCAN", "starting_structure": "a calculated one from the Materials Project"}, "values": {"lines_allowed_by_symmetry": 5, "strongest_line_cm-1": null, "strongest_line_percent_of_area": null, "strongest_line_efficiency_1e-9_per_cm_per_sr": null, "total_efficiency_1e-9_per_cm_per_sr": null, "lines": [{"frequency_cm-1": 58, "symmetry": "Bg", "kinetic_energy_and_motion": "Au 100%"}, {"frequency_cm-1": 78, "symmetry": "Ag", "kinetic_energy_and_motion": "Au 100%"}, {"frequency_cm-1": 103, "symmetry": "Eg", "kinetic_energy_and_motion": "Au 100%"}, {"frequency_cm-1": 124, "symmetry": "Ag", "kinetic_energy_and_motion": "Au 100%"}, {"frequency_cm-1": 137, "symmetry": "Bg", "kinetic_energy_and_motion": "Au 100%"}], "optical_modes_by_where_symmetry_allows_them": {"Raman": "2Ag + 2Bg + Eg", "infrared": "Au + 2Eu", "neither Raman nor infrared": "Bu"}}, "ground_state": {"method": "r²SCAN", "program": "dft", "energy_above_hull_meV_per_atom": 0, "magnetic_order": "ferromagnetic"}, "notes_on_the_results": {"notes": ["In r²SCAN the crystal has no gap, so any laser would be in resonance.", "A separate calculation of its harmonic spectrum, by frozen waves, found no imaginary mode at its own wavevectors."]}, "run_times": {"this_property": ["r²SCAN finite-difference Γ-point phonons with their ground state (5 atoms, 1,215 k-points, spin-polarised): 3.6 min on 16 vCPUs (AMD EPYC)."]}}